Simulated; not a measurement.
{"defect": "a dangling bond on In, backed by two P and one O", "passivant": "SH", "place": "0.4 Å into the InP from interface 1, the upper cation-terminated (001) face of InP under Al₂O₃", "stack": "Al₂O₃ on In-terminated InP(001)", "series": ["one dangling bond's passivants (at H114, a dangling bond on In, backed by two P and one O) in a stack of Al₂O₃ on In-terminated InP(001), by the passivant"], "model": "The clean cell has 262 atoms and is 11.8 × 11.8 Å in the plane. It repeats 19 Å of InP and 13 Å of amorphous Al₂O₃, with no vacuum. The cell is a periodic stack of 19 Å of InP(001), at its own r²SCAN lattice in the plane, and 13 Å of amorphous Al₂O₃, of about 3.2 g/cm³. The channel's two faces have 34 In–O and 2 In–H bonds. The film has just enough oxygen to close every shell. The learned potentials NEP89 and PET-MAD melted the film and cooled it over about 140 ps, with restraints that kept the faces' chosen bonds, the layers and a small dipole, and kept it from crystallising. It was chosen from several such quenches for a clean gap and a weak field in the channel, in r²SCAN, as Al₂O₃ on cation-terminated In₀.₅Ga₀.₅As(001), whose elements were then changed. r²SCAN made and undid 12 defects in it, to let it settle, and relaxed its atoms and its period. A real interface has many local structures, and this is only one model. The disorder of so small a cell leaves a built-in field of about 0.5 V/nm in the film, in HSE06, which shifts its levels with depth.", "method": "Plane-wave PAW DFT in our DFT code, with waves that fade out about a cutoff of 510 eV and end at 561, the one k-point (¼, ¼, ¼) and 0.01 eV of Gaussian smearing. The meta-GGA r²SCAN and the screened hybrid HSE06 each relaxed all the atoms, at a fixed lattice. The learned potential PET-MAD, which knows no charge, relaxed 9 starts of the bare defect and 54 with the passivant, and proposed their forms. Rough neutral single points, and then the relaxed states' orbitals, suggested which charges could be stable with the Fermi level between about -1.6 and 2.9 eV on HSE06's scale below. No charge past ±4 was tried, nor past ±2 in a cell that differs from the clean one only by an O atom or an added H. r²SCAN relaxed the likeliest forms, and any that were built by rule, with the charge +1, 0 or −1 when bare and 0 with the passivant. In each charge that the passivated one held, it also relaxed any new form among the lowest two that another learned potential found from those forms and 32 or more distortions. For the passivated defect that search had two rounds, whose starts and forms are counted together, repeats included. The second had more and other distortions, and handed up to twice as many forms to r²SCAN. HSE06 relaxed the lowest of them, and further starts. Each charge's lowest state was then solved again with a free spin and a search for lower electronic states. A charge counts only if it stays at the defect, and its periodic images are removed by this study's own solution of Komsa and Pasquarello's model for layered dielectrics. The single points are only of the charges that HSE06 holds. So small a cell can't show a shallow level. A layer's band edges are calculated apart, in the same functional on a k-mesh, and lined up by the potential at its inner atoms. They are the bulk material's, and lack a thin layer's confinement, though a monolayer's are those of the lone sheet. A crystal's have r²SCAN's shift from spin–orbit coupling, which nothing else has, and a glass's lie in the tails of its bands. No energy has vibrations or temperature.", "known_errors": "Against 10 measured activation energies of H₂'s reaction with dangling bonds and of the H's loss, with zero-point terms, HSE06 was 0.35 eV off on average (16% of their size). That missed our marks, but beat predicting no change between like cases. The others' mean misses were: HISS 0.36 eV (17%), r²SCAN 0.39 eV (18%). At the Si and Ge of a channel, its barriers counted from H₂ in the gas were on average 0.33 eV too low (21%), and its energies to free an H atom 0.48 eV too high (18%). Some of the measured barriers count from H₂ dissolved in the oxide, which could move that first error by 0.1 eV (6%) either way. Those are all in Si, SiGe, SiC or SiO₂, and no other material's, passivant's or step's energy was checked. r²SCAN's anharmonic X–H stretches were on average 2.6% from 12 measured ones, some of them on free surfaces. That failed our check, as it did no better between like cases than predicting no change. Against 10 measured levels of dangling bonds at Si and SiC under SiO₂, HSE06 was 0.58 eV off on average (28% of the gap). That failed our check, as it did no better between like cases than predicting no change. On Si its +1/0 levels were on average 0.31 eV too low (28%), and its 0/−1 levels 0.13 eV too high (12%). On SiC those of a C adatom over a second-layer C, which may not be the measured centre, were 2.01 eV too high (62%). Against 46 measured levels of main-group defects in bulk crystals, placed in the middle of such stacks' channels, HSE06 gave a value for 43, and was 0.13 eV off on average (7% of the gap). That missed our marks, but beat predicting no change between like cases. Against 24 measured levels of transition metals placed likewise, HSE06 was 0.18 eV off on average (13% of the gap). That passed our check. Against 9 measured levels in insulators, which are less surely assigned, HSE06 gave a value for 7, and was 0.54 eV off on average (8% of the insulator's calculated gap), mostly too low. That missed our marks, but beat predicting no change between like cases. Against 36 measured valence offsets at insulators, HSE06 was 0.73 eV off on average (36% of their size), mostly too low. That missed our marks, but beat predicting no change between like cases. HSE06's isotropic hyperfine couplings were a median of 22% from 9 measured ones. That missed our marks, but beat predicting no change between like cases. This stack's HSE06 barrier for electrons from the valence edge of InP into amorphous Al₂O₃, as a mean over its interfaces, is 0.16 eV (4%) over the median of 2 laboratories' measurements, which span 0.6 eV. A 4×4 k-mesh moved r²SCAN's formation energies of seven defects by up to 0.03 eV (about 1%) in a stack on Si that is 12 Å wide, and a Si vacancy's by 0.18 eV (about 5%) in one of 11 Å. The search for forms had one round unless the method says two, and it can miss a lower one, above all in a glass. After one round, a harder search put some charge over 0.1 eV lower in r²SCAN in 18 of 70 random defects, by 0.55 eV on average (19% of those formation energies) and up to 1.3. After two, a third round did so in 8 of 50 others, by 0.47 eV on average (23% of those formation energies) and up to 1.0. A state with fewer than two unpaired electrons had our DFT code's light search for lower electronic states, and its standard one lowered none of 180 such states. In 139 defects, VASP's r²SCAN levels on the same structures differed by 0.02 eV on average (0.8% of the first layer's HSE06 gap). In 73 cases drawn at random, a wider search from another seed found a passivated form over 0.1 eV lower in r²SCAN for 21, by up to 3.44 eV (74% of its binding energy). In 69 cases, VASP's r²SCAN binding energy on the same structures differed by 0.03 eV on average (0.5%).", "notes": ["The stack was built round an H atom at this site, so a larger passivant may have less room than one that was there as the insulator grew.", "In each charge the search preferred forms in which the passivant stays as a cap on that atom. One with other bonds can be lower.", "In HSE06 the passivant isn't only a cap, as it also bonds to other atoms: in charge 0, In99. Such a charge's energies aren't those of one bond.", "Bare: In HSE06's charge +1 the stack has rebonded well beyond the defect, and an atom over 5 Å away has moved by over 1 Å. Its energy and levels include that rearrangement.", "Bare: At a level outside the gap of InP, one of the two charges would in time give its carrier to those bands. It stays at the defect here, since this thin cell's gap is wider or its own atoms hold it.", "With the passivant: No other charge was run, as no form had an orbital at the defect that could take one in that range. This cell can't show a shallow level."], "conventions": "Edges, levels and orbitals count from each functional's own valence edge of InP, where that layer comes nearest to the bare defect. A built-in field makes that edge vary with depth, which moves any energy that changes the charge. A binding energy is what it takes to remove the passivant, and a reaction energy is negative where passivation gives energy off. A solid element has its r²SCAN structure, a dense k-mesh, and no spin unless it's Cr, Mn, Fe, Co or Ni. An energy at an edge or at mid-gap has the Fermi level there in InP, and each defect in its lowest held charge. Atoms keep their numbers in the clean stack, added ones follow those, and z runs across the layers. Each near atom is at its periodic image nearest the defect, so a bond may cross the cell's edge. An IAO charge is an atom's charge in our DFT code's intrinsic atomic orbitals.", "band_edges_eV": {"HSE06": {"InP": {"valence": 0.0, "conduction": 1.32}, "amorphous Al₂O₃": {"valence": -1.72, "conduction": 3.72}}, "HISS": {"InP": {"valence": 0.0, "conduction": 1.7}, "amorphous Al₂O₃": {"valence": -2.18, "conduction": 4.32}}, "TASK": {"InP": {"valence": 0.0, "conduction": 1.78}, "amorphous Al₂O₃": {"valence": -1.25, "conduction": 4.87}}, "r²SCAN": {"InP": {"valence": 0.0, "conduction": 1.0}, "amorphous Al₂O₃": {"valence": -1.15, "conduction": 3.22}}, "G₀W₀ from HSE06, in the bulk crystal, on HSE06's scale, with no like correction to the defect's levels": {"known_error": "G₀W₀'s edges aren't shown to be better than the hybrids'. It has no vertex terms or vibrations, its gap of Si is 1.41 eV, or 26% over the 1.12 measured at room temperature, and a start from r²SCAN made seven crystals' gaps 6 to 15% narrower.", "InP": {"valence": -0.57, "conduction": 0.9}}}, "binding_energy_eV": {"against a free SH radical": {"with both in charge 0": {"HSE06": 3.04, "HISS": 3.14, "r²SCAN": 3.2}, "at the valence edge": {"HSE06": 1.72, "HISS": 1.64, "r²SCAN": 2.22}, "at mid-gap": {"HSE06": 2.38, "HISS": 2.49, "r²SCAN": 2.72}, "at the conduction edge": {"HSE06": 3.04, "HISS": 3.14, "r²SCAN": 3.2}}}, "effect on the gap of InP": {"bare, it has a deep level in the gap; with the passivant, it is neutral across the gap": ["HSE06", "HISS", "r²SCAN"]}, "lowest_held_charges_as_the_Fermi_level_rises_through_that_gap": {"bare": {"HSE06": ["+1", "0"], "HISS": ["+1", "0"], "TASK": ["+1", "0", "−1"], "r²SCAN": ["+1", "0"]}, "passivated": {"HSE06": ["0"], "HISS": ["0"], "r²SCAN": ["0"]}}, "charge_transition_levels_eV": {"bare": {"0/−1": {"HSE06": 1.44, "HISS": 1.72, "TASK": 1.39, "r²SCAN": 1.17}}, "passivated": "No deep level was found."}, "agreement_of_the_functionals": {"spread_of_the_binding_energy_at_mid-gap": "0.34 eV, or 14% of HSE06's binding energy", "all_give_the_reaction_with_the_elements_one_sign": true, "all_give_one_effect_on_the_gap": true}, "bare_at_mid-gap_in_HSE06": [{"charge": "+1", "net_spin_moment_mu_B": 0, "atoms": [{"atom": "In102", "bonds_angstrom": {"O108": 2.072, "P94": 2.462, "P93": 2.551}, "bond_angles_degrees": [110.5, 121.4, 124.2], "iao_charge": 0.74, "iao_charge_in_the_clean_stack": 0.58}, {"atom": "P94", "bonds_angstrom": {"In102": 2.462, "In81": 2.561, "In86": 2.586}, "bond_angles_degrees": [90.2, 100.1, 109.5], "iao_charge": -0.36, "iao_charge_in_the_clean_stack": -0.35}, {"atom": "In97", "bonds_angstrom": {"O109": 2.044, "O107": 2.089, "O112": 2.211, "P91": 2.562}, "bond_angles_degrees": [81.3, 96.4, 103.8, 114.3, 116.6, 141.4], "iao_charge": 1.03, "iao_charge_in_the_clean_stack": 0.86}, {"atom": "In99", "bonds_angstrom": {"O105": 2.066, "O111": 2.146, "P89": 2.468, "P96": 2.773}, "bond_angles_degrees": [81.9, 103.3, 106.0, 113.2, 118.3, 134.4], "iao_charge": 0.9, "iao_charge_in_the_clean_stack": 1.0}, {"atom": "O184", "bonds_angstrom": {"Al202": 1.724, "Al143": 1.806, "Al207": 1.85}, "bond_angles_degrees": [88.0, 131.8, 132.0], "iao_charge": -0.91, "iao_charge_in_the_clean_stack": -0.9}, {"atom": "O112", "bonds_angstrom": {"Al180": 1.783, "In100": 2.121, "In97": 2.211}, "bond_angles_degrees": [105.9, 120.6, 126.3], "iao_charge": -0.86, "iao_charge_in_the_clean_stack": -0.88}, {"atom": "Al143", "bonds_angstrom": {"O105": 1.723, "O162": 1.746, "O238": 1.783, "O184": 1.806}, "bond_angles_degrees": [85.5, 94.9, 107.0, 110.3, 118.0, 131.8], "iao_charge": 1.31, "iao_charge_in_the_clean_stack": 1.32}], "new_bonds_angstrom": {"In97–O112": 2.21, "Al143–O184": 1.81}, "broken_bonds_angstrom": {"P94–In97": 3.37, "In99–O184": 3.08, "O112–Al143": 2.78}, "largest_move_of_a_host_atom_angstrom": {"within 5 Å": 0.6, "beyond": 1.04}, "localised_orbitals": [{"eV": 2.22, "spin": "both", "filling": 0.0, "share_on_the_near_atoms": 0.56, "largest_shares": {"In102": 0.24, "P93": 0.05, "In85": 0.04, "In86": 0.04}}], "included_correction_for_periodic_images_eV": 0.06}], "passivated_in_HSE06": [{"charge": "0", "net_spin_moment_mu_B": 0, "atoms": [{"atom": "S263", "bonds_angstrom": {"H264": 1.34, "In102": 2.593, "In99": 2.634}, "bond_angles_degrees": [93.8, 101.5, 116.3], "iao_charge": -0.16}, {"atom": "H264", "bonds_angstrom": {"S263": 1.34}, "iao_charge": 0.11}, {"atom": "In102", "bonds_angstrom": {"O108": 2.141, "P94": 2.496, "S263": 2.593, "P93": 2.597}, "bond_angles_degrees": [88.6, 103.0, 111.5, 113.8, 118.3, 121.5], "iao_charge": 0.64, "iao_charge_in_the_clean_stack": 0.58}, {"atom": "P94", "bonds_angstrom": {"In102": 2.496, "In86": 2.536, "In81": 2.54}, "bond_angles_degrees": [96.9, 100.7, 106.5], "iao_charge": -0.39, "iao_charge_in_the_clean_stack": -0.35}, {"atom": "In97", "bonds_angstrom": {"O109": 2.045, "O107": 2.082, "O112": 2.205, "P91": 2.551}, "bond_angles_degrees": [82.0, 96.5, 103.8, 113.9, 118.3, 139.3], "iao_charge": 1.04, "iao_charge_in_the_clean_stack": 0.86}, {"atom": "In99", "bonds_angstrom": {"O105": 2.137, "O111": 2.236, "P89": 2.504, "S263": 2.634, "P96": 2.797}, "iao_charge": 0.82, "iao_charge_in_the_clean_stack": 1.0}, {"atom": "O184", "bonds_angstrom": {"Al202": 1.724, "Al143": 1.793, "Al207": 1.847}, "bond_angles_degrees": [88.2, 129.6, 135.2], "iao_charge": -0.91, "iao_charge_in_the_clean_stack": -0.9}, {"atom": "O112", "bonds_angstrom": {"Al180": 1.787, "In100": 2.128, "In97": 2.205}, "bond_angles_degrees": [104.7, 120.1, 129.7], "iao_charge": -0.86, "iao_charge_in_the_clean_stack": -0.88}], "new_bonds_angstrom": {"In97–O112": 2.2, "In99–S263": 2.63, "In102–S263": 2.59, "Al143–O184": 1.79, "S263–H264": 1.34}, "broken_bonds_angstrom": {"P94–In97": 3.49, "In99–O184": 3.07, "O112–Al143": 2.86}, "largest_move_of_a_host_atom_angstrom": {"within 5 Å": 0.87, "beyond": 1.07}, "included_correction_for_periodic_images_eV": 0.0, "near_atoms_angstrom": {"S263": [0.67, 0.36, 0.57], "H264": [-0.24, 1.25, 0.15], "In102": [-0.42, -1.61, -0.72], "P93": [-1.88, 0.12, -2.0], "In99": [2.88, 1.34, -0.46], "O108": [-1.41, -3.03, 0.54], "O182": [-0.64, -1.39, 3.09], "O115": [-3.03, 1.32, 1.4], "In103": [-2.96, 1.99, -0.61], "O111": [3.46, 0.16, 1.35], "P94": [1.29, -3.0, -1.89], "P96": [1.24, 3.01, -1.99], "O231": [2.24, -1.99, 2.41], "In88": [-0.32, 1.6, -3.48], "Al147": [1.09, -1.19, 3.53], "Al241": [-1.21, -3.03, 2.36], "O106": [-1.9, 3.62, 0.03], "O155": [1.75, 0.45, 3.82], "Al202": [3.14, 1.03, 2.84], "O184": [2.61, 2.59, 2.33], "In81": [2.53, -1.43, -3.46], "P89": [4.2, 0.04, -2.14], "In104": [-0.38, 4.66, -1.03], "O107": [4.22, -2.54, 0.29], "O105": [3.93, 3.18, -0.16], "Al207": [1.64, 3.96, 3.1], "Al143": [3.48, 3.82, 1.37], "In86": [-0.3, -4.13, -3.52], "O109": [2.45, -4.63, 1.71], "In97": [3.7, -4.55, 0.1], "In100": [5.39, 4.48, -0.99], "P91": [3.98, -5.65, -2.19], "Al180": [-5.19, -5.42, 1.73], "O112": [5.33, 5.87, 0.62]}}], "hydrogen's_vibrations_in_r²SCAN": {"charge": "0", "stretches_with_only_that_bond's_atoms_moving_per_cm": [{"bond": "S263–H264", "length_angstrom": 1.343, "with_H": {"harmonic": 2668, "anharmonic_fundamental": 2568}, "with_D": {"harmonic": 1916, "anharmonic_fundamental": 1864}}]}, "higher_forms_with_the_passivant": {"charge 0": {"HSE06": [{"eV_higher": 0.11, "net_spin_moment_mu_B": 0, "new_bonds_angstrom": {"In99–S263": 2.73, "In102–S263": 2.53, "S263–H264": 1.34}}], "r²SCAN": [{"eV_higher": 0.09, "net_spin_moment_mu_B": 0, "new_bonds_angstrom": {"In97–O112": 2.22, "In99–S263": 2.67, "In102–S263": 2.62, "Al143–O184": 1.81, "S263–H264": 1.34}, "broken_bonds_angstrom": {"P94–In97": 3.4, "In99–O184": 3.03, "O112–Al143": 2.79}}, {"eV_higher": 0.28, "net_spin_moment_mu_B": 0, "new_bonds_angstrom": {"In99–O137": 2.24, "In102–S263": 2.47, "S263–H264": 1.35}, "broken_bonds_angstrom": {"P96–In99": 3.52, "In99–O184": 2.73}}]}}, "binding_energy_in_a_second_code_eV": {"about": "r²SCAN single points on the same structures, against a free SH radical, with both cells in charge 0 and no correction for their images.", "VASP 6.6.1": 3.2, "our DFT code": 3.2}, "run_times": ["r²SCAN relaxation in our DFT code, 9 runs (261 to 262 atoms): 101 to 369 s each on 16 vCPUs (AMD EPYC).", "search of the defect's forms with the learned potential PET-MAD, 3 runs (261 to 263 atoms): 143 to 378 s each on 16 vCPUs (AMD EPYC, Intel Xeon).", "r²SCAN single point with a search for lower states in our DFT code, 4 runs (261 to 262 atoms): 168 to 604 s each on 16 vCPUs (AMD EPYC).", "r²SCAN rough single points on the proposed forms in our DFT code, 7 runs (261 to 263 atoms): 56 to 191 s each on 16 vCPUs (AMD EPYC, AMD EPYC 9755, Intel Xeon 6975P-C).", "HSE06 relaxation in our DFT code (262 atoms): 233 s on 32 vCPUs (AMD EPYC).", "HSE06 single point with a search for lower states in our DFT code, 2 runs (261 to 262 atoms): 45 to 54 s each on one H200.", "HSE06 relaxation in our DFT code, 3 runs (261 atoms): 19 to 36 s each on one H200.", "HSE06 relaxation in our DFT code, 4 runs (261 to 263 atoms): 19 to 41 s each on one H100.", "HSE06 single point with a search for lower states in our DFT code, 3 runs (261 to 263 atoms): 47 to 91 s each on one H100.", "HISS single point with a search for lower states in our DFT code, 3 runs (261 to 262 atoms): 61 to 99 s each on one H200.", "HISS single point with a search for lower states in our DFT code, 2 runs (261 to 263 atoms): 68 to 73 s each on one H100.", "TASK single point with a search for lower states in our DFT code, 4 runs (261 to 262 atoms): 163 to 592 s each on 16 vCPUs (AMD EPYC).", "r²SCAN relaxation in our DFT code, 11 runs (262 to 263 atoms): 13 to 20 s each on one H100.", "relaxations with a learned potential, and not DFT, 2 runs (263 atoms): 8 to 13 s each on one shared H100.", "r²SCAN single point with a search for lower states in our DFT code (263 atoms): 15 s on one H100.", "r²SCAN displacements of hydrogen in our DFT code (263 atoms): 1,042 s on 16 vCPUs (Intel Xeon Platinum 8124M)."]}